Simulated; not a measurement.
{"formula": "YP5O14", "space_group": "C2/c", "property": "electric field gradients and quadrupole couplings", "method": {"name": "r²SCAN", "program": "dft", "known_error": "In our tests on 74 crystals, 83 quadrupole couplings of various elements lay typically 10% from the measured ones, and within 25% four times in five, though small ones can be far off."}, "notes": ["The gradients are for atoms at rest. Vzz is the tensor's principal value of largest size. A coupling is the size of eQVzz/h, for the isotope's tabulated quadrupole moment Q (Stone, IAEA, INDC(NDS)-0833, 2021). A site's number counts its element's sites in the structure's order.", "The remaining notes are on the crystal's structure and ground state.", "The gap in r²SCAN is typically 20 to 30% too narrow, by our tests."], "values": {"sites": {"Y1": {"Vzz_1e21_V_per_m2": 3.07, "asymmetry": 0.43}, "Y2": {"Vzz_1e21_V_per_m2": 2.44, "asymmetry": 0.04}, "P1": {"Vzz_1e21_V_per_m2": -9.34, "asymmetry": 0.38}, "P2": {"Vzz_1e21_V_per_m2": -9.37, "asymmetry": 0.43}, "P3": {"Vzz_1e21_V_per_m2": -4.9, "asymmetry": 0.12}, "P4": {"Vzz_1e21_V_per_m2": -9.23, "asymmetry": 0.53}, "P5": {"Vzz_1e21_V_per_m2": -4.86, "asymmetry": 0.16}, "O1": {"Vzz_1e21_V_per_m2": 8.95, "asymmetry": 0.09, "Vzz_axis": "towards a neighbouring P", "isotope": "17O", "quadrupole_coupling_size_MHz": 5.54, "highest_NQR_line_MHz": 1.66}, "O2": {"Vzz_1e21_V_per_m2": 8.43, "asymmetry": 0.18, "Vzz_axis": "towards a neighbouring P", "isotope": "17O", "quadrupole_coupling_size_MHz": 5.22, "highest_NQR_line_MHz": 1.56}, "O3": {"Vzz_1e21_V_per_m2": 8.5, "asymmetry": 0.08, "Vzz_axis": "towards a neighbouring P", "isotope": "17O", "quadrupole_coupling_size_MHz": 5.26, "highest_NQR_line_MHz": 1.58}, "O4": {"Vzz_1e21_V_per_m2": 14.0, "asymmetry": 0.3, "Vzz_axis": "at 22° to its shortest bond (to P)", "isotope": "17O", "quadrupole_coupling_size_MHz": 8.67, "highest_NQR_line_MHz": 2.56}, "O5": {"Vzz_1e21_V_per_m2": 7.83, "asymmetry": 0.11, "Vzz_axis": "towards a neighbouring P", "isotope": "17O", "quadrupole_coupling_size_MHz": 4.85, "highest_NQR_line_MHz": 1.45}, "O6": {"Vzz_1e21_V_per_m2": 13.2, "asymmetry": 0.56, "Vzz_axis": "at 25° to its shortest bond (to P)", "isotope": "17O", "quadrupole_coupling_size_MHz": 8.15, "highest_NQR_line_MHz": 2.32}, "O7": {"Vzz_1e21_V_per_m2": 8.71, "asymmetry": 0.05, "Vzz_axis": "towards a neighbouring P", "isotope": "17O", "quadrupole_coupling_size_MHz": 5.39, "highest_NQR_line_MHz": 1.62}, "O8": {"Vzz_1e21_V_per_m2": 9.0, "asymmetry": 0.11, "Vzz_axis": "towards a neighbouring P", "isotope": "17O", "quadrupole_coupling_size_MHz": 5.57, "highest_NQR_line_MHz": 1.67}, "O9": {"Vzz_1e21_V_per_m2": 8.88, "asymmetry": 0.04, "Vzz_axis": "towards a neighbouring P", "isotope": "17O", "quadrupole_coupling_size_MHz": 5.49, "highest_NQR_line_MHz": 1.65}, "O10": {"Vzz_1e21_V_per_m2": 7.97, "asymmetry": 0.33, "Vzz_axis": "towards a neighbouring P", "isotope": "17O", "quadrupole_coupling_size_MHz": 4.93, "highest_NQR_line_MHz": 1.45}, "O11": {"Vzz_1e21_V_per_m2": 13.5, "asymmetry": 0.45, "Vzz_axis": "at 25° to its shortest bond (to P)", "isotope": "17O", "quadrupole_coupling_size_MHz": 8.36, "highest_NQR_line_MHz": 2.42}, "O12": {"Vzz_1e21_V_per_m2": 14.6, "asymmetry": 0.18, "Vzz_axis": "at 19° to its shortest bond (to P)", "isotope": "17O", "quadrupole_coupling_size_MHz": 9.03, "highest_NQR_line_MHz": 2.69}, "O13": {"Vzz_1e21_V_per_m2": 14.3, "asymmetry": 0.26, "Vzz_axis": "at 21° to its shortest bond (to P)", "isotope": "17O", "quadrupole_coupling_size_MHz": 8.86, "highest_NQR_line_MHz": 2.62}, "O14": {"Vzz_1e21_V_per_m2": 13.3, "asymmetry": 0.39, "Vzz_axis": "at 24° to its shortest bond (to P)", "isotope": "17O", "quadrupole_coupling_size_MHz": 8.26, "highest_NQR_line_MHz": 2.41}}}, "structure": {"cell": {"a": 12.919, "b": 12.791, "c": 12.467, "beta": 91.43}, "sites": [["Y", "4e", 0, 0.0201, 0.25], ["Y", "4e", 0, 0.4684, 0.25], ["P", "8f", 0.0239, 0.3486, 0.5336], ["P", "8f", 0.146, 0.034, 0.9996], ["P", "8f", 0.1488, 0.1683, 0.6029], ["P", "8f", 0.1779, 0.2483, 0.2605], ["P", "8f", 0.1823, 0.3632, 0.8906], ["O", "8f", 0.0239, 0.3983, 0.4273], ["O", "8f", 0.0602, 0.4028, 0.6327], ["O", "8f", 0.0769, 0.0655, 0.087], ["O", "8f", 0.0855, 0.2393, 0.5223], ["O", "8f", 0.0899, 0.1287, 0.693], ["O", "8f", 0.0918, 0.3019, 0.9437], ["O", "8f", 0.113, 0.038, 0.8863], ["O", "8f", 0.1161, 0.1549, 0.2844], ["O", "8f", 0.1291, 0.3491, 0.2322], ["O", "8f", 0.1527, 0.4516, 0.8219], ["O", "8f", 0.1935, 0.0822, 0.5273], ["O", "8f", 0.2419, 0.2731, 0.8348], ["O", "8f", 0.2441, 0.2375, 0.636], ["O", "8f", 0.2496, 0.3966, 0.9916]], "relaxed_in": "r²SCAN", "starting_structure": "a calculated one from the Materials Project"}, "ground_state": {"method": "r²SCAN", "program": "dft", "energy_above_hull_meV_per_atom": 0, "magnetic_order": "none"}, "notes_on_the_results": {"notes": ["By Löwdin's projections, O12's p orbital along the axis of Vzz holds 1.47 electrons, and the two across it 1.81 each on average; O13's p orbital along the axis of Vzz holds 1.47 electrons, and the two across it 1.81 each on average; O4's p orbital along the axis of Vzz holds 1.47 electrons, and the two across it 1.81 each on average. These counts move charge from anions to cations, so they compare only between sites with like neighbours, and to about 0.03 electron. In our tests such counts followed large changes of a gradient, but not always those of about 10%."]}, "run_times": {"this_property": ["r²SCAN single point with electric field gradients (80 atoms, 36 k-points): 35 s on 16 vCPUs (AMD EPYC).", "r²SCAN single point (80 atoms, 36 k-points): 61 s on 16 vCPUs (AMD EPYC).", "Together these used 26 vCPU-minutes."]}}